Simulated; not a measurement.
{"formula": "NaCuHfTe2S", "space_group": "Cmcm", "property": "electric field gradients and quadrupole couplings", "method": {"name": "r²SCAN", "program": "dft", "known_error": "In our tests on 74 crystals, 83 quadrupole couplings of various elements lay typically 10% from the measured ones, and within 25% four times in five, though small ones can be far off."}, "notes": ["The gradients are for atoms at rest. Vzz is the tensor's principal value of largest size. A coupling is the size of eQVzz/h, for the isotope's tabulated quadrupole moment Q (Stone, IAEA, INDC(NDS)-0833, 2021).", "Spin–orbit coupling is left out, which can move the gradients at and beside Hf and Te. In our tests it moved some heavy elements' by next to nothing, and Bi's in Bi₂Se₃ by over half.", "The remaining notes are on the crystal's structure and ground state.", "r²SCAN puts Cu's and Ag's filled d levels too high, so such a compound's gap is typically 0.6 to 1.1 eV too narrow, and can close."], "caution": "Some of these results are doubtful; see the notes after them.", "values": {"sites": {"Na": {"Vzz_1e21_V_per_m2": -0.28, "asymmetry": 0.62, "isotope": "23Na", "quadrupole_coupling_size_MHz": 0.711, "highest_NQR_line_MHz": 0.378}, "Cu": {"Vzz_1e21_V_per_m2": 2.61, "asymmetry": 0.86, "Vzz_axis": "along c", "isotope": "63Cu", "quadrupole_coupling_size_MHz": 13.9, "highest_NQR_line_MHz": 7.74}, "Hf": {"Vzz_1e21_V_per_m2": -6.73, "asymmetry": 0.07, "isotope": "177Hf", "quadrupole_coupling_size_MHz": 549, "highest_NQR_line_MHz": 118}, "Te": {"Vzz_1e21_V_per_m2": 9.43, "asymmetry": 0.55}, "S": {"Vzz_1e21_V_per_m2": -2.78, "asymmetry": 0.98, "isotope": "33S", "quadrupole_coupling_size_MHz": 4.67, "highest_NQR_line_MHz": 2.68}}}, "structure": {"cell": {"a": 3.965, "b": 14.624, "c": 10.033}, "sites": [["Na", "4c", 0, 0.2832, 0.25], ["Cu", "4c", 0, 0.527, 0.25], ["Hf", "4a", 0, 0, 0], ["Te", "8f", 0, 0.3606, 0.5514], ["S", "4c", 0, 0.9442, 0.25]], "relaxed_in": "r²SCAN", "starting_structure": "a calculated one from the Open Quantum Materials Database"}, "ground_state": {"method": "r²SCAN", "program": "dft", "energy_above_hull_meV_per_atom": 57, "magnetic_order": "none"}, "notes_on_the_results": {"notes": ["By Löwdin's projections, Cu's d orbitals hold 9.77 electrons, and dxy + dx²−y² − (dxz + dyz)/2 − dz² is +0.04, with z along the axis of Vzz. These counts move charge from anions to cations, so they compare only between sites with like neighbours, and to about 0.03 electron. A positive imbalance makes Vzz more positive, but uneven p orbitals, which aren't counted, often outweigh it.", "Where the asymmetry is near 1, Vzz's sign and axis say little."]}, "run_times": {"this_property": ["r²SCAN single point with electric field gradients, 2 runs (12 atoms): 19 s (320 k-points) and 28 s (800 k-points) on 16 vCPUs (Intel Xeon).", "r²SCAN single point (12 atoms, 320 k-points): 24 s on 16 vCPUs (Intel Xeon).", "Together these used 19 vCPU-minutes."]}}